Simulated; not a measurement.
{"formula": "BaPdZn", "space_group": "P-6m2", "property": "orbital make-up of the electronic states", "method": {"name": "r²SCAN, with Löwdin's projections of the states", "program": "our DFT code", "known_error": "In our tests on 61 crystals, our DFT code and VASP agreed within 0.05 eV on a centre and 1 point on a share nine times in ten, but another choice of orbitals often changes a share by 10 to 60% of itself, and typically moves a centre by 0.1 eV, or by 0.3 for an early metal's d and 0.7 for a metal's p."}, "notes": ["Our DFT code projects the states on free atoms' orbitals, made orthogonal by Löwdin's method, and our own script averages over energy, so counts and shares are approximate.", "A shell's centre is the mean energy of the middle 80% of its filled states, over all its element's atoms, and its marks are the means around their 10% and 90% points. Its count includes its share of the bonds, so a formally empty shell has one too.", "In our tests against measurement (in arXiv:1505.05245 and arXiv:2007.11150), r²SCAN put the d states of Zn and Cd 1.6 to 3.2 eV too high.", "Energies are from the Fermi level, and states are counted down to −12 eV, or −17 for Ba 5p and Zn 3d. A shell may have gaps between its marks, so its centre is a mean and needn't be a level. Weight in a distant band can pull a mark far out, and the centre too.", "Densities of states are of both spins, and are converged to about 5%, except beside narrow peaks and in dips. Those at the Fermi level are averaged over about 0.1 eV, so beside a steep edge they take in its tail.", "The empty d shell of Ba is projected on for the shares, and not for the counts.", "The d shell of Ba is wide enough to take in part of the neighbours' states, so its weight at the Fermi level can be too high.", "These states are calculated without spin–orbit coupling, which would split Ba 5p."], "caution": "Some of these results are doubtful; see the notes after them.", "values": {"filled_shells": {"Ba 5p": {"electrons_per_atom": 6.0, "centre_eV": -14.0, "lower_mark_eV": -14.2, "upper_mark_eV": -13.9}, "Pd 4d": {"electrons_per_atom": 9.7, "centre_eV": -2.91, "lower_mark_eV": -3.7, "upper_mark_eV": -2.4}, "Zn 3d": {"electrons_per_atom": 10.0, "centre_eV": -7.49, "lower_mark_eV": -7.6, "upper_mark_eV": -7.4}}, "states_at_the_fermi_level_per_eV_per_atom": 0.43, "mean_states_per_eV_per_atom_in_ranges_from_the_fermi_level": {"−1.5 to 0 eV": 0.31, "−0.3 to 0 eV": 0.27, "0 to 0.3 eV": 0.62, "0 to 1.5 eV": 0.86}, "shares_at_the_fermi_level_percent": {"Ba 5d": 45, "Pd 4d": 9, "the rest": 46}, "states_at_the_fermi_level_per_eV_per_atom_of_its_element": {"Ba 5d": 0.58, "Pd 4d": 0.11, "Zn 3d": 0.005}}, "structure": {"cell": {"a": 4.46, "c": 4.635}, "sites": [["Ba", "1a", 0, 0, 0], ["Pd", "1d", "1/3", "2/3", 0.5], ["Zn", "1f", "2/3", "1/3", 0.5]], "relaxed_in": "r²SCAN", "starting_structure": "a calculated one from the Alexandria database"}, "ground_state": {"method": "r²SCAN", "program": "our DFT code", "energy_above_hull_meV_per_atom": 7, "magnetic_order": "none"}, "notes_on_the_results": {"notes": ["Within 1.5 eV of the Fermi level the density of states, per eV and atom and averaged over about 0.1 eV, is highest (1.24) at +1.25 eV. Within 1.5 eV of the Fermi level it is lowest (0.23) at −0.25 eV.", "The rest of the states lies in shells that aren't named, such as most elements' outer s, or in no orbital, as between the atoms. At the Fermi level it is so large that the named shells are a poor description. Most metals' empty p shells aren't projected on, so their neighbours' counts and shares take in part of that weight.", "The remaining notes are on the crystal's structure and ground state.", "The crystal lies 7 meV per atom above another structure of this formula, one from OQMD in space group P6_3/mmc."]}, "run_times": {"this_property": ["Our DFT code, r²SCAN single point with density of states, 2 runs (3 atoms, 648 k-points, 4,046-point k-mesh for the density of states): 24 to 26 s each on 4 vCPUs (AMD EPYC).", "Of these, the runs added for the analysis of the shells (methods run: r²SCAN) used 96 vCPU-seconds.", "Of these, the runs added for the analysis of the Fermi level (methods run: r²SCAN) used 1.7 vCPU-minutes.", "A calculation may also rest on runs that weren't added for it."]}}